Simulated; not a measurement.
{"formula": "K2SrNpS4", "space_group": "P2/m", "property": "magnetic ordering temperature, exchange couplings and magnons", "method": {"name": "r²SCAN+rVV10 fit to collinear orders' energies, with a classical Monte Carlo", "program": "The DFT code and UppASD 6.0.2", "known_error": "Our tests had too few crystals with such spins to give its error."}, "notes": ["These values belong to the calculated collinear order, which may well not be the real one, and another order would have others.", "The couplings are from the energies of collinear orders, with the relaxed crystal held. 16 runs were made, in cells of up to 32 atoms. The k-meshes have 24 to 48 points.", "The Curie–Weiss temperature is much rougher than an ordering temperature, and can have the wrong sign where couplings compete.", "With the same couplings, quantum spins S would have mean-field and Curie–Weiss temperatures (S + 1)/S times as large as these classical ones.", "The remaining notes are on the crystal's structure and ground state.", "A partly filled 5f shell has several states in r²SCAN, and a calculation can end in one that is up to 0.1 eV per atom above the lowest, with another gap and another ranking of the magnetic orders.", "The ground state's moments on neptunium are the spins alone, without the orbital moments that spin–orbit coupling brings. The real moments on neptunium, and their order, may be quite different, or they may vanish.", "r²SCAN puts the filled 5f levels of neptunium too high and the empty ones too low, so the real gap may be much wider than r²SCAN's.", "r²SCAN+rVV10 can choose the wrong magnetic order, or give one to a crystal that really has none."], "caution": "Some of these results are doubtful; see the notes after them.", "structure": {"cell": {"a": 7.315, "b": 4.164, "c": 7.588, "beta": 108.09}, "sites": [["K", "1a", 0, 0, 0], ["K", "1e", 0.5, 0.5, 0], ["Sr", "1f", 0, 0.5, 0.5], ["Np", "1g", 0.5, 0, 0.5], ["S", "2m", 0.2645, 0, 0.7083], ["S", "2n", 0.2837, 0.5, 0.2955]], "relaxed_in": "r²SCAN+rVV10", "starting_structure": "a calculated one from the Alexandria database"}, "values": {"curie_temperature_K": null}, "ground_state": {"method": "r²SCAN+rVV10", "program": "dft", "energy_above_hull_meV_per_atom": 26, "magnetic_order": "ferromagnetic", "kind_of_order_is_decided_in_this_method": false}, "notes_on_the_results": {"notes": ["Because of the f moments of Np, none of the figures below is given as a value.", "They are fitted to E = −Σ J e·e over pairs of unit vectors, so a positive J favours parallel spins. There are 5 couplings, out to 8.4 Å, which take in those of longer bonds. Of the couplings, 3 are too small to tell from none, and taken as none. The fit misses the energies by 0.04 meV per spin, where those energies span 16 meV per spin. The spins are Np 3.0 μB, by the orders' net moments. Spin–orbit coupling is left out, and the functional describes the f moments of Np badly, so what follows may be far from the truth.", "The chief couplings in meV, each with the first atom's number of such neighbours: Np–Np +7.64 (2 at 4.16 Å), +0.13 (4 at 8.42 Å).", "All of one atom's couplings add up to: Np +15.8 meV.", "In the model this order is stable against every small turn, so no spiral, canting or other order lies lower.", "In a classical Monte Carlo (UppASD) it orders at 11 K, against 61 K in mean field. In one direction its order has next to no stiffness, since its layers or chains are hardly coupled or since couplings cancel, and a lone layer or chain of such spins never quite orders. So the Monte Carlo's figure is only an estimate: the temperature at which the order spreads across the finite sample that was simulated, or across one of its layers. Whether and where the real crystal orders would depend on its anisotropy and on quantum fluctuations, which are left out. The Curie–Weiss temperature is +61 K for these classical spins.", "Magnons, by UppASD's linear spin-wave theory without anisotropy: their band is 21 meV wide, and some spins twist almost freely, at least in one direction, so no stiffness is given for the long waves.", "The remaining notes are on the crystal's structure and ground state.", "The magnetic order is undecided, since the lowest states are too close to rank with confidence."]}, "run_times": {"this_property": ["r²SCAN+rVV10 single point, 16 runs (spin-polarised): from 27 s (16 atoms, 48 k-points) to 3.8 min (32 atoms, 24 k-points) on 16 vCPUs, summing to 20 min.", "UppASD, classical Heisenberg Monte Carlo temperature scan with the model's ground state and spin waves (1 spin and 3 couplings per cell, supercells of some thousands of spins): 20 s on 16 vCPUs (AMD EPYC).", "Together these used 5.4 vCPU-hours."]}}